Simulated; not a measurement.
{"formula": "Ti2Fe21B6", "space_group": "Fm-3m", "property": "plasma frequency and Fermi velocity", "method": {"name": "r²SCAN", "program": "The DFT code and BoltzTraP2 26.3.1", "known_error": "In our tests on 28 metals, its plasma frequencies missed the measured ones by 13% in the median and were mostly too high, most of all in the magnets Fe and FeSn, at 1.7 and 2.6 times the measured."}, "notes": ["BoltzTraP2 interpolated the bands from 1059 irreducible k-points. The sums over the Fermi surface are at 300 K, without spin–orbit coupling. The plasma frequency is Drude's, unscreened. All electrons are taken to have one mean free path λ, which isn't calculated. Correlations that make electrons heavier are left out.", "These are the figures of the magnetic order that is given, and can change much with that order.", "The remaining notes are on the crystal's structure and ground state.", "r²SCAN puts the magnetic metals Cr, Fe and Co too low in energy beside many of their compounds, so one that has been made can seem unstable, most of all where that element is among its competing phases.", "r²SCAN can give a metal moments that are too large, or that the real one lacks, and can choose the wrong order."], "structure": {"cell": {"a": 10.712}, "sites": [["Ti", "8c", 0.25, 0.25, 0.25], ["Fe", "4a", 0, 0, 0], ["Fe", "32f", 0.3843, 0.3843, 0.3843], ["Fe", "48h", 0, 0.1721, 0.1721], ["B", "24e", 0.2733, 0, 0]], "relaxed_in": "r²SCAN", "starting_structure": "a calculated one from the Alexandria database"}, "values": {"plasma_frequency_eV": 2.91, "rms_fermi_velocity_1e5_m_per_s": 2.29, "resistivity_times_mean_free_path_1e-16_ohm_m2": 18.7, "spin_polarisation_of_current_percent": 78}, "ground_state": {"method": "r²SCAN", "program": "dft", "energy_above_hull_meV_per_atom": 75, "magnetic_order": "ferrimagnetic"}, "notes_on_the_results": {"notes": ["The mean plasma frequency is 2.74 eV for the majority spin and 0.97 eV for the minority spin, which add in squares. In these sums the two spins have 0.19 and 0.46 states per eV and atom, with root-mean-square velocities of 4.03 and 0.90 × 10⁵ m/s. With one relaxation time, the current's spin polarisation is 78%, in favour of the majority spin."]}, "run_times": {"this_property": ["r²SCAN single point with band energies, 23 runs (29 atoms, 7×7×7 k-mesh, spin-polarised): from 17 s (bands at 16 k-points) to 2.9 min (bands at 160 k-points) on 16 vCPUs, summing to 28 min.", "BoltzTraP2, band interpolation and Boltzmann transport, 6 runs (29 atoms): from 6 s (21 bands, 16 irreducible k-points) to 40 s (22 bands, 1,059 irreducible k-points) on 4 vCPUs (Intel Xeon), summing to 87 s.", "Together these used 7.6 vCPU-hours."]}}